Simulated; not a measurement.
{"formula": "Sr2CaBi2", "space_group": "P-3m1", "property": "Seebeck coefficient against doping and temperature", "of": {"carriers": "electrons"}, "method": {"name": "Boltzmann equation at a constant relaxation time, on HSE06's bands with spin–orbit coupling, as our own script fitted them to its levels and r²SCAN's", "program": "The DFT code and BoltzTraP2 26.3.1", "known_error": "In our tests on 16 doped crystals with gaps under 1 eV in r²SCAN, it missed 66 measured coefficients by 20 μV/K in the median, and nine in ten by under 70."}, "notes": ["BoltzTraP2 interpolated the bands from 114 k-points that symmetry leaves distinct, and misses further points near the edges by about 1 meV.", "The undoped values hang on the gap, and the coefficient above all on the assumption that electrons and holes have the same relaxation time. At 300 K they hold only for a perfect crystal, since a real one's defects can outnumber so few carriers.", "Each mass is that of one parabolic band with as many electrons and the same conductivity or Seebeck coefficient. Those are of the electrons alone, and count the undoped crystal's own among them.", "The values without an axis are for grains of all orientations side by side.", "While one sign of carrier conducts, the coefficient depends on how the relaxation time changes with energy, and not on its length. The second set of values has scattering in proportion to the density of states, which in doped crystals missed measurements by more, nearly always falling short, and sometimes had the wrong sign.", "Doping only moves the Fermi level in the static crystal's bands, which is crude at 10²¹ per cm³. Phonon drag and polarons are left out, and whether the crystal can be so doped or so heated isn't calculated.", "The remaining notes are on the crystal's structure and ground state.", "The ground state's two gaps alone don't show whether spin–orbit coupling has inverted the bands.", "Without spin–orbit coupling, the gap in r²SCAN+rVV10 of a compound of Pb, Bi or Po can be far wider than the real one, as it is in PbTe and Bi₂Te₃.", "With spin–orbit coupling a gap in r²SCAN+rVV10 is usually too narrow, unless the bands are inverted, so it needn't be nearer the real one than the gap without."], "caution": "Some of these results are doubtful; see the notes after them.", "values": {"net_doping_per_cm3": [1e+18, 1e+19, 1e+20, 1e+21], "seebeck_coefficient_microvolt_per_K": {"300 K": [-191, -66, -51, null], "600 K": [-258, -133, -92, null], "900 K": [-147, -197, -133, null]}, "seebeck_coefficient_with_scattering_by_density_of_states_microvolt_per_K": {"300 K": [-134, -24, 45, null], "600 K": [-208, -59, 42, null], "900 K": [-188, -99, 21, null]}, "seebeck_coefficient_by_axis_microvolt_per_K": {"a": {"300 K": [-198, -71, -49, null], "600 K": [-287, -141, -89, null], "900 K": [-260, -210, -129, null]}, "c": {"300 K": [-180, -55, -58, null], "600 K": [-205, -116, -101, null], "900 K": [18, -166, -144, null]}}, "conductivity_over_relaxation_time_1e18_per_ohm_m_s": {"300 K": [0.28, 2.1, 11, null], "600 K": [0.26, 1.9, 11, null], "900 K": [0.56, 1.7, 9.8, null]}, "conductivity_over_relaxation_time_by_axis_1e18_per_ohm_m_s": {"a": {"300 K": [0.26, 2.2, 13, null], "600 K": [0.25, 2.0, 12, null], "900 K": [0.5, 1.8, 11, null]}, "c": {"300 K": [0.31, 2.0, 8.6, null], "600 K": [0.27, 1.8, 8.4, null], "900 K": [0.68, 1.5, 7.9, null]}}, "undoped_seebeck_coefficient_microvolt_per_K": {"300 K": -196, "600 K": -121, "900 K": -95}, "undoped_seebeck_coefficient_with_scattering_by_density_of_states_microvolt_per_K": {"300 K": -522, "600 K": -286, "900 K": -199}, "undoped_seebeck_coefficient_by_axis_microvolt_per_K": {"a": {"300 K": -534, "600 K": -316, "900 K": -248}, "c": {"300 K": 98, "600 K": 89, "900 K": 93}}, "undoped_conductivity_over_relaxation_time_1e18_per_ohm_m_s": {"300 K": 0.0015, "600 K": 0.097, "900 K": 0.49}, "undoped_conductivity_over_relaxation_time_by_axis_1e18_per_ohm_m_s": {"a": {"300 K": 0.001, "600 K": 0.076, "900 K": 0.41}, "c": {"300 K": 0.0023, "600 K": 0.14, "900 K": 0.67}}, "undoped_carriers_of_each_sign_per_cm3": {"300 K": 3400000000000000.0, "600 K": 3e+17, "900 K": 2e+18}, "fermi_level_above_the_conduction_band_bottom_eV": {"300 K": [0.02, 0.16, 0.42, null], "600 K": [-0.03, 0.13, 0.39, null], "900 K": [-0.05, 0.08, 0.34, null]}, "conductivity_mass_in_electron_masses": {"300 K": [0.1, 0.13, 0.25, null], "600 K": [0.12, 0.15, 0.26, null], "900 K": [0.16, 0.18, 0.29, null]}, "seebeck_mass_in_electron_masses": {"300 K": [0.089, 0.1, 0.37, null], "600 K": [0.1, 0.12, 0.35, null], "900 K": [0.14, 0.16, 0.37, null]}, "highest_power_factor_over_relaxation_time_1e10_W_per_m_K2_s": {"300 K": 3.7, "600 K": 12, "900 K": 24}, "doping_at_that_power_factor_per_cm3": {"300 K": 2e+20, "600 K": 2e+20, "900 K": 3e+20}, "seebeck_coefficient_at_that_power_factor_microvolt_per_K": {"300 K": -45, "600 K": -79, "900 K": -106}, "with_a_coefficient_of_at_least_100_microvolt_per_K": {"highest_power_factor_over_relaxation_time_1e10_W_per_m_K2_s": {"300 K": 1.1, "600 K": 4.2}, "doping_at_that_power_factor_per_cm3": {"300 K": 2e+18, "600 K": 3e+19}, "seebeck_coefficient_at_that_power_factor_microvolt_per_K": {"300 K": -132, "600 K": -100}}, "gap_of_these_bands_eV": 0.32}, "structure": {"cell": {"a": 5.554, "c": 7.14}, "sites": [["Sr", "2d", "1/3", "2/3", 0.3107], ["Ca", "1a", 0, 0, 0], ["Bi", "2d", "1/3", "2/3", 0.7955]], "relaxed_in": "r²SCAN+rVV10", "starting_structure": "a guess, made by putting other elements into another crystal's structure, and relaxing or resizing it with learned potentials"}, "ground_state": {"method": "r²SCAN+rVV10", "program": "dft", "energy_above_hull_meV_per_atom": 64, "magnetic_order": "none"}, "notes_on_the_results": {"notes": ["The bands are r²SCAN's, corrected by a fit to HSE06's own levels at 52 k-points. Near the edges the fit misses a point that is left out of it by about 2 meV, on average.", "The bands have a gap of 0.32 eV, against a gap of 0.40 eV in r²SCAN with spin–orbit coupling.", "Within 0.3 eV of their bottom, the conduction bands have minima at Γ (one valley).", "The undoped crystal's own electrons and holes change the coefficient by 10 μV/K or more up to 10¹⁸ per cm³ at 600 K and up to 10¹⁹ at 900 K, and the second set's often at heavier doping and lower temperature too. Those values hang on the gap, and on giving electrons and holes the same relaxation time.", "A null Seebeck coefficient at one doping is where the Fermi level would lie over 0.5 eV beyond the gap, which wasn't calculated.", "The highest power factor is sought among the dopings of 10¹⁷ to 10²¹ per cm³ that give the coefficient the carriers' own sign, and leave the Fermi level within 0.5 eV of the gap. At 600 and 900 K it is still rising at one of those limits. At 300 and 600 K its coefficient is under 100 μV/K in size, so the carriers' own conduction of heat would leave a poor thermoelectric."]}, "run_times": {"this_property": ["r²SCAN single point, 2 runs (5 atoms): 6 s (4×4×4 k-mesh) and 8 s (288 k-points) on 4 vCPUs (AMD EPYC).", "r²SCAN single point with band energies, 2 runs (5 atoms, 144 k-points): 9 s (bands at 4 k-points) and 19 s (bands at 104 k-points) on 4 vCPUs (AMD EPYC).", "r²SCAN+SOC single point with band energies, 3 runs (5 atoms, 108 k-points): from 7 s (bands at 42 k-points) to 15 s (bands at 38 k-points) on 16 vCPUs (Intel Xeon), summing to 34 s.", "r²SCAN+SOC single point with band energies, 4 runs (5 atoms, 108 k-points): from 12 s (bands at 8 k-points) to 36 s (bands at 7 k-points) on 4 vCPUs (Intel Xeon), summing to 86 s.", "Gaussian-process model of a hybrid's correction to the bands, 3 runs: 1 s each on 4 vCPUs (AMD EPYC), summing to 3 s.", "HSE06+SOC single point with band energies, 2 runs (5 atoms, 36 k-points, light settings): 67 s (bands at 25 k-points) and 76 s (bands at 20 k-points) on 16 vCPUs (Intel Xeon).", "BoltzTraP2, band interpolation and Boltzmann transport (5 atoms, 5 bands, 114 irreducible k-points): 7 s on 4 vCPUs (AMD EPYC).", "BoltzTraP2, band interpolation and search for valleys (5 atoms, 5 bands, 114 irreducible k-points): 5 s on 4 vCPUs (AMD EPYC).", "Together these used 57 vCPU-minutes."]}}